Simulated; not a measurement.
{"series": "K through openings in monolayer 1H-WS₂", "what_changes": "the opening", "about": "These values are gathered from the members' own records, and the series may have further members that aren't given here. A pair of members is compared in the methods that have both. The methods disagree on it if two put it in opposite orders, each by more than any stated margin, and it's otherwise too close to tell if one is within that margin. Signs are counted likewise. A percentage is null where the mean size is within the margin. Agreement between methods doesn't show that they're right.", "quantities": [{"quantity": "the barrier for one neutral atom to pass through, from where it lands on the upper face (0 where it falls into the opening; a low one can hide a deep trap, as it leaves out the energy to get away), in eV", "methods_and_checks": ["Plane-wave PAW DFT in our DFT code, on a neutral, free-standing sheet. r²SCAN+rVV10 (in TaS₂ and NbS₂, rev-vdW-DF2) relaxed the minima and paths, which the learned potential PET-MAD-S 1.6 proposed, and the other functionals are single points at its structures. The barriers are unchecked, as we found no measured one for a metal's passage through a known opening. Against related measurements, mostly on supported sheets or bulk crystals, r²SCAN+rVV10 missed two of our marks. Taking a top under the free atom's energy plus 0.3 eV as passable, it gave 4 of 5 reported outcomes (3 of them inferred with DFT's help), but not the only one that was blocked, Au at bilayer silica. For K on graphene it gave a binding 46% (0.46 eV) stronger, and a height just over 7% lower, than those on graphite, against marks of 25% and 7%. It met our marks on 6 bond lengths in graphene's holes (1.2% off on average; 4 are EXAFS fits of N-doped carbon powders) and on adatoms' sites and magnetism (5 of 6 right, but not Co's site). The search can miss a lower path or minimum. A second one, with other random starts and twice the effort, moved 5 of 58 random cases' barriers by over 0.1 eV: one down by 0.4 eV (53%), and four up by 8 to 14%. Another learned potential led DFT to a barrier over 0.1 eV lower in 2 of 27 (by 4 to 5%), and to such a deeper minimum in 1 of 28 (by 7% of its binding). Cells about twice as large moved 10 barriers by 0.05 eV on average (1.5% of their mean, but 45% of the smallest), and their binding energies by up to 7%, though the cases that depend most on the k-mesh weren't among them. In 4 cases VASP, on the same structures, differed by up to 0.02 eV in the barrier (at most 8%) and up to 0.13 eV in the binding energy (29% of that one)."], "members": [{"member": "O in place of one S of the upper face", "r²SCAN+rVV10": 11.08, "HSE06+rVV10": 10.81, "rev-vdW-DF2": 10.83, "RPBE": 11.37}, {"member": "no defect", "r²SCAN+rVV10": 11.66, "HSE06+rVV10": 11.51, "rev-vdW-DF2": 11.32, "RPBE": 11.95}, {"member": "one S vacancy in the upper face", "r²SCAN+rVV10": 11.18, "HSE06+rVV10": 11.08, "rev-vdW-DF2": 10.85, "RPBE": 11.39}, {"member": "one W vacancy", "r²SCAN+rVV10": 3.07, "HSE06+rVV10": 2.76, "rev-vdW-DF2": 2.94, "RPBE": 3.25}, {"member": "two S vacancies, one in each face and as close as they can be", "r²SCAN+rVV10": 9.23, "HSE06+rVV10": 9.05, "rev-vdW-DF2": 9.07, "RPBE": 9.76}, {"member": "two neighbouring S vacancies in the upper face", "note": "On the way from below the atom meets a trap, out of which it has to climb about 9.9 eV in r²SCAN+rVV10, more than the barrier from that side.", "r²SCAN+rVV10": 9.78, "HSE06+rVV10": 9.57, "rev-vdW-DF2": 9.69, "RPBE": 10.26}, {"member": "a vacancy of one W and three of its S neighbours (cut from the upper face)", "r²SCAN+rVV10": 3.45, "HSE06+rVV10": 3.34, "rev-vdW-DF2": 3.3, "RPBE": 3.48}, {"member": "two neighbouring empty S columns", "r²SCAN+rVV10": 5.55, "HSE06+rVV10": 5.41, "rev-vdW-DF2": 5.68, "RPBE": 6.22}, {"member": "a vacancy of one W and all its six S neighbours", "note": "In r²SCAN+rVV10 the opening holds the atom 2.0 eV more tightly than the perfect sheet does, so getting away costs more than passing. ", "r²SCAN+rVV10": 1.41, "HSE06+rVV10": 1.34, "rev-vdW-DF2": 1.27, "RPBE": 1.53}], "agreement": {"margin": 0.1, "all methods": {"on_each_member's_sign": {"agree": 9, "disagree": 0}, "on_each_pair's_order": {"agree": 35, "disagree": 0, "too_close_to_tell": 1}}, "HSE06+rVV10 against r²SCAN+rVV10": {"on_each_member's_sign": {"agree": 9, "disagree": 0}, "on_each_pair's_order": {"agree": 35, "disagree": 0, "too_close_to_tell": 1}, "mean_difference": -0.171, "mean_absolute_difference_as_percent_of_the_mean_size": 2.3}, "rev-vdW-DF2 against r²SCAN+rVV10": {"on_each_member's_sign": {"agree": 9, "disagree": 0}, "on_each_pair's_order": {"agree": 35, "disagree": 0, "too_close_to_tell": 1}, "mean_difference": -0.162, "mean_absolute_difference_as_percent_of_the_mean_size": 2.6, "mean_absolute_difference_in_changes_between_members_as_percent_of_their_mean_size": 3.4}, "RPBE against r²SCAN+rVV10": {"on_each_member's_sign": {"agree": 9, "disagree": 0}, "on_each_pair's_order": {"agree": 35, "disagree": 0, "too_close_to_tell": 1}, "mean_difference": 0.311, "mean_absolute_difference_as_percent_of_the_mean_size": 4.2, "mean_absolute_difference_in_changes_between_members_as_percent_of_their_mean_size": 5.3}}}, {"quantity": "the atom's binding energy in the deepest minimum that was found at the opening with the sheet's atoms in their places, from the free atom (positive where it binds), in eV", "methods_and_checks": ["Plane-wave PAW DFT in our DFT code, on a neutral, free-standing sheet. r²SCAN+rVV10 (in TaS₂ and NbS₂, rev-vdW-DF2) relaxed the minima and paths, which the learned potential PET-MAD-S 1.6 proposed, and the other functionals are single points at its structures. The barriers are unchecked, as we found no measured one for a metal's passage through a known opening. Against related measurements, mostly on supported sheets or bulk crystals, r²SCAN+rVV10 missed two of our marks. Taking a top under the free atom's energy plus 0.3 eV as passable, it gave 4 of 5 reported outcomes (3 of them inferred with DFT's help), but not the only one that was blocked, Au at bilayer silica. For K on graphene it gave a binding 46% (0.46 eV) stronger, and a height just over 7% lower, than those on graphite, against marks of 25% and 7%. It met our marks on 6 bond lengths in graphene's holes (1.2% off on average; 4 are EXAFS fits of N-doped carbon powders) and on adatoms' sites and magnetism (5 of 6 right, but not Co's site). The search can miss a lower path or minimum. A second one, with other random starts and twice the effort, moved 5 of 58 random cases' barriers by over 0.1 eV: one down by 0.4 eV (53%), and four up by 8 to 14%. Another learned potential led DFT to a barrier over 0.1 eV lower in 2 of 27 (by 4 to 5%), and to such a deeper minimum in 1 of 28 (by 7% of its binding). Cells about twice as large moved 10 barriers by 0.05 eV on average (1.5% of their mean, but 45% of the smallest), and their binding energies by up to 7%, though the cases that depend most on the k-mesh weren't among them. In 4 cases VASP, on the same structures, differed by up to 0.02 eV in the barrier (at most 8%) and up to 0.13 eV in the binding energy (29% of that one)."], "members": [{"member": "O in place of one S of the upper face", "r²SCAN+rVV10": 1.92, "HSE06+rVV10": 1.83, "rev-vdW-DF2": 1.61, "RPBE": 1.11}, {"member": "no defect", "r²SCAN+rVV10": 1.48, "HSE06+rVV10": 1.4, "rev-vdW-DF2": 1.18, "RPBE": 0.75}, {"member": "one S vacancy in the upper face", "r²SCAN+rVV10": 2.65, "HSE06+rVV10": 2.65, "rev-vdW-DF2": 2.31, "RPBE": 1.91}, {"member": "one W vacancy", "r²SCAN+rVV10": 3.4, "HSE06+rVV10": 3.46, "rev-vdW-DF2": 3.04, "RPBE": 2.66}, {"member": "two S vacancies, one in each face and as close as they can be", "r²SCAN+rVV10": 2.64, "HSE06+rVV10": 2.64, "rev-vdW-DF2": 2.32, "RPBE": 1.93}, {"member": "two neighbouring S vacancies in the upper face", "r²SCAN+rVV10": 2.9, "HSE06+rVV10": 2.93, "rev-vdW-DF2": 2.55, "RPBE": 2.16}, {"member": "a vacancy of one W and three of its S neighbours (cut from the upper face)", "r²SCAN+rVV10": 2.89, "HSE06+rVV10": 2.81, "rev-vdW-DF2": 2.61, "RPBE": 2.26}, {"member": "two neighbouring empty S columns", "r²SCAN+rVV10": 3.03, "HSE06+rVV10": 3.07, "rev-vdW-DF2": 2.69, "RPBE": 2.32}, {"member": "a vacancy of one W and all its six S neighbours", "r²SCAN+rVV10": 3.53, "HSE06+rVV10": 3.38, "rev-vdW-DF2": 3.35, "RPBE": 2.96}], "agreement": {"margin": 0.1, "all methods": {"on_each_member's_sign": {"agree": 9, "disagree": 0}, "on_each_pair's_order": {"agree": 32, "disagree": 0, "too_close_to_tell": 4}}, "HSE06+rVV10 against r²SCAN+rVV10": {"on_each_member's_sign": {"agree": 9, "disagree": 0}, "on_each_pair's_order": {"agree": 33, "disagree": 0, "too_close_to_tell": 3}, "mean_difference": -0.03, "mean_absolute_difference_as_percent_of_the_mean_size": 2.2, "mean_absolute_difference_in_changes_between_members_as_percent_of_their_mean_size": 11.2}, "rev-vdW-DF2 against r²SCAN+rVV10": {"on_each_member's_sign": {"agree": 9, "disagree": 0}, "on_each_pair's_order": {"agree": 33, "disagree": 0, "too_close_to_tell": 3}, "mean_difference": -0.309, "mean_absolute_difference_as_percent_of_the_mean_size": 11.4, "mean_absolute_difference_in_changes_between_members_as_percent_of_their_mean_size": 7.6}, "RPBE against r²SCAN+rVV10": {"on_each_member's_sign": {"agree": 9, "disagree": 0}, "on_each_pair's_order": {"agree": 33, "disagree": 0, "too_close_to_tell": 3}, "mean_difference": -0.709, "mean_absolute_difference_as_percent_of_the_mean_size": 26.1, "mean_absolute_difference_in_changes_between_members_as_percent_of_their_mean_size": 10.1}}}]}